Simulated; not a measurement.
{"formula": "NbFeGe2", "space_group": "P4/nmm", "property": "magnetic ground state among collinear orders", "method": {"name": "r²SCAN", "program": "dft", "known_error": "On metals of V to Ni other than oxides and halides in our tests, it told rightly whether a magnet has a net moment or is an antiferromagnet in 82 of 96, made strong magnets' net moments 14% too large on average, and gave moments to 13 of 22 that have no magnetic order. Its competing phases and elements may have used any of our builds. Put on one zero, their energies agreed within 0.13 meV per atom in nine of ten, but about one magnetic run in fifty ended in another state."}, "notes": ["The moments are spins alone, and a site's is that within a sphere whose radius is about 0.4 of its atom's shortest bond.", "A label such as Ge2 counts that element's sites, in the structure's order.", "Plain r²SCAN's moments in the antiferromagnetic metals that we tested were about right where the measured ones are large, but 1 to 2 μB too high where those are about 2 μB or less. Plain r²SCAN also gives moments, small or large, to many metals that have no magnetic order."], "caution": "Some of these results are doubtful; see the notes after them.", "values": {"magnetic_order": "antiferromagnetic", "kind_of_order_is_decided_in_this_method": false, "net_moment_μB_per_formula_unit": 0.0, "site_moments_μB": {"Nb": [0.11, -0.11], "Fe": [2.84, -2.84], "Ge2": [0.04, -0.04]}, "list_of_orders": [{"order": "the ground state's order (spins opposed in none of the Fe–Fe pairs at 2.57 Å and all at 9.23 Å)", "energy_meV_per_magnetic_atom": -3.2}, {"order": "spins opposed in none of the Fe–Fe pairs at 2.57 Å and half at 9.23 Å", "energy_meV_per_magnetic_atom": -1.2}, {"order": "parallel spins", "energy_meV_per_magnetic_atom": 0}, {"order": "spins opposed in 1/4 of the Fe–Fe pairs at 2.57 Å and all at 9.23 Å", "energy_meV_per_magnetic_atom": 103}, {"order": "spins opposed in all of the Fe–Fe pairs at 2.57 Å and none at 9.23 Å", "energy_meV_per_magnetic_atom": 539}]}, "structure": {"origin_choice": 2, "cell": {"a": 3.641, "c": 9.23}, "sites": [["Nb", "2c", 0.25, 0.25, 0.2771], ["Fe", "2a", 0.75, 0.25, 0], ["Ge", "2b", 0.75, 0.25, 0.5], ["Ge", "2c", 0.25, 0.25, 0.8142]], "relaxed_in": "r²SCAN", "starting_structure": "a calculated one from the Alexandria database"}, "ground_state": {"method": "r²SCAN", "program": "dft", "energy_above_hull_meV_per_atom": 0}, "notes_on_the_results": {"notes": ["By their coarse meshes of k-points, the list's energies can be several meV off.", "The magnetic order is undecided, since the lowest states are too close to rank with confidence. One of them has a net moment of 2.9 μB per formula unit, and the values are for another. Spins are parallel out to 8.14 Å, and opposed in all of the Fe–Fe pairs at 9.23 Å and in none at 9.28 Å. The spins form alternating (001) layers, 9.2 Å apart.", "This is the lowest state found from 12 collinear starts. The list's distances and energies, per Fe, are from rougher runs with fewer k-points, on the structure relaxed from parallel spins. With the full k-points, and relaxed only where that promised a gain, this state lies 0.5 meV per Fe below parallel spins. Relaxing this order promised next to no gain, so its structure is the one to which the parallel start relaxed. The list leaves out further states, from +253 up."]}}